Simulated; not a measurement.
{"formula": "LiCuSbO4", "space_group": "Imma", "property": "magnetic ground state among collinear orders", "method": {"name": "r²SCAN+U (U = 3 eV on Cu)", "program": "dft", "known_error": "It can choose the wrong order, or give one to a crystal that really has none, and on three antiferromagnets of divalent Cu in our tests, r²SCAN with a U made the strongest coupling 1.3 to 1.9 times the measured one. Its competing phases and elements may have used any of our builds. Put on one zero, their energies agreed within 0.13 meV per atom in nine of ten, but about one magnetic run in fifty ended in another state."}, "notes": ["The moments are spins alone, and a site's is that within a sphere whose radius is about 0.4 of its atom's shortest bond.", "A label such as O1 counts that element's sites, in the structure's order.", "The values with spin–orbit coupling rest on a further run, with no atom moved and the spins started along c. All the others leave it out.", "In our tests on ten oxides and oxychlorides of divalent Cu, the gap in r²SCAN with a U missed measured ones by 0.4 eV on average, and was from 1.0 too narrow to 0.4 too wide."], "caution": "Some of these results are doubtful; see the notes after them.", "values": {"magnetic_order": "ferromagnetic", "kind_of_order_is_decided_in_this_method": false, "net_moment_μB_per_formula_unit": 1.0, "magnetisation_T": 0.15, "site_moments_μB": {"Cu": 0.7, "O1": 0.15}, "with_spin_orbit": {"sizes_of_spin_moments_μB": {"Cu": 0.7}, "net_spin_moment_μB_per_formula_unit": 1.0}, "without_it_on_the_same_k_points": {"sizes_of_spin_moments_μB": {"Cu": 0.7}, "net_spin_moment_μB_per_formula_unit": 1.0}, "list_of_orders": [{"order": "spins opposed in none of the Cu–Cu pairs at 2.87 Å, half at 5.50 Å and all at 6.04 Å", "energy_meV_per_magnetic_atom": 0.0}, {"order": "parallel spins", "energy_meV_per_magnetic_atom": 0}, {"order": "spins opposed in none of the Cu–Cu pairs at 2.87 Å, all at 5.50 Å and none at 6.04 Å", "energy_meV_per_magnetic_atom": 0.7}, {"order": "spins opposed in half of the Cu–Cu pairs at 2.87 Å, half at 5.50 Å and all at 6.04 Å", "energy_meV_per_magnetic_atom": 3.4}, {"order": "spins opposed in all of the Cu–Cu pairs at 2.87 Å, all at 5.50 Å and none at 6.04 Å", "energy_meV_per_magnetic_atom": 12.4}]}, "structure": {"cell": {"a": 5.74, "b": 6.044, "c": 9.181}, "sites": [["Li", "4e", 0, 0.25, 0.6555], ["Cu", "4c", 0.25, 0.25, 0.25], ["Sb", "4a", 0, 0, 0], ["O", "8h", 0, 0.0284, 0.2149], ["O", "8i", 0.2315, 0.25, 0.987]], "relaxed_in": "r²SCAN+U (U = 3 eV on Cu)", "starting_structure": "a calculated one from the Materials Project"}, "ground_state": {"method": "r²SCAN+U", "program": "dft", "energy_above_hull_meV_per_atom": 26}, "notes_on_the_results": {"notes": ["By their coarse meshes of k-points, the list's energies can be several meV off.", "Another structure of this formula, one from the Materials Project in space group Cmc2_1, lies 18 meV per atom below the crystal.", "The magnetic order is undecided, since the lowest states are too close to rank with confidence. One of them has opposed spins and no net moment, and the values are for another.", "This is the lowest state found from ten collinear starts. The list's distances and energies, per Cu, are from rougher runs with fewer k-points, on the structure relaxed from parallel spins. With the full k-points, and relaxed only where that promised a gain, the best other state lies within 0.1 meV per Cu of it. The list leaves out further states, from +3.7 up.", "The electrons with a U may settle in several states, and this is the lowest that a search found in this cell."]}}